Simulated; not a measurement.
{"formula": "Ti3S", "space_group": "Cmcm", "property": "relaxed structure and formation energy", "method": {"name": "r²SCAN", "program": "dft", "known_error": "On compounds other than oxides and halides in our tests, it missed measured formation enthalpies by 0.06 eV per atom and volumes by 1.6% on average. Its competing phases and elements may have used one too. Put on one zero, their energies agreed within 0.13 meV per atom in nine of ten, but about one magnetic run in fifty ended in another state."}, "notes": ["A learned potential took the relaxation's first steps, and DFT finished it. No distortion of lower symmetry was looked for, except any that an order of spins or orbitals brings, so the crystal may be unstable against one.", "The hull is built from a list of measured and predicted phases of these elements, in the same method. Most of those were relaxed by a learned potential and then loosely by DFT, which in a few left the potential's cell as it was.", "In our tests the cohesive energies of 22 transition metals missed by 0.4 eV per atom on average, and a compound carries its elements' errors in proportion.", "The states at the Fermi level are averaged over about 0.1 eV.", "A label such as Ti1 counts that element's sites, in the structure's order.", "The formation energy is relative to ω-Ti (lower in r²SCAN than its usual form) and orthorhombic S₈."], "structure": {"cell": {"a": 3.343, "b": 9.338, "c": 7.688}, "sites": [["Ti", "4c", 0, 0.0554, 0.25], ["Ti", "8f", 0, 0.3606, 0.0451], ["S", "4c", 0, 0.7658, 0.25]], "relaxed_in": "r²SCAN", "before_relaxation": {"source": "a calculated one from the Alexandria database", "space_group": "Cmcm", "cell": {"a": 3.353, "b": 9.36, "c": 7.689}, "sites": [["Ti", "4c", 0, 0.0542, 0.25], ["Ti", "8f", 0, 0.3606, 0.0461], ["S", "4c", 0, 0.7642, 0.25]]}}, "values": {"formation_energy_eV_per_atom": -0.92, "energy_above_hull_meV_per_atom": 0, "cohesive_energy_eV_per_atom": 5.17, "band_gap_eV": 0.0, "states_at_fermi_level_per_eV_per_atom": 0.64, "unenhanced_sommerfeld_coefficient_mJ_per_K2_per_mol_of_atoms": 1.5, "density_g_per_cm3": 4.86, "volume_Å3_per_atom": 15.0, "magnetic_order": "none", "dimensions_of_bonding": 3, "is_polar": false, "nearest_neighbours_Å": {"Ti–S": 2.46}, "neighbours": {"Ti1": "3 S (2 at 2.58 and 1 at 2.70 Å) and 12 Ti (8 at 2.93, 2 at 3.26 and 2 at 3.34 Å)", "Ti2": "3 S (2 at 2.46 and 1 at 2.56 Å) and 11 Ti at 2.69 to 3.34 Å", "S": "9 Ti at 2.46 to 2.70 Å"}, "lowest_mixture_of_other_formulas": [{"formula": "Ti2S", "space_group": "Pnnm", "share_of_atoms": 0.75, "formation_energy_eV_per_atom": -1.209, "structure_is_from": "the Materials Project"}, {"formula": "Ti", "share_of_atoms": 0.25}], "energy_above_that_mixture_meV_per_atom": -13}, "measured": ["Measured on Ti3S (phase not stated): band gap 0 eV (metallic, no gap)."], "notes_on_the_results": {"notes": ["Another structure of this formula, one built by analogy with a form of Ti₃Si, in space group P4_2/n, lies 5 meV per atom above the crystal, which counts as a tie, and has nearly the same volume.", "The relaxed crystal is itself among the listed phases, one from Alexandria.", "No lower state came from starting with parallel or opposed spins. The first, coarse run had moments, which died in the relaxation."]}, "run_times": {"relaxation_and_ground_state": ["The learned potential PET-MAD, first guess at the structure, which DFT may not use (8 atoms): 11 s on 4 vCPUs (Intel Xeon).", "r²SCAN single point, 11 runs: from 6 s (8 atoms, 80 k-points, spin-polarised) to 33 s (16 atoms, 144 k-points, spin-polarised, light settings) on 4 vCPUs, summing to 3.1 min.", "r²SCAN relaxation, 2 runs (8 atoms, 324 k-points, spin-polarised, 6 steps): 23 to 31 s each on 4 vCPUs (Intel Xeon).", "r²SCAN single point with band energies (8 atoms, 432 k-points, bands at 318 k-points): 20 s on 4 vCPUs (AMD EPYC 9R45).", "Together these used 18 vCPU-minutes."]}}